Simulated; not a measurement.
{"formula": "RbNa2As", "space_group": "Pmmn", "property": "refractive index and optical absorption", "method": {"name": "r²SCAN+rVV10 by independent particles, moved to HSE06's gap, without excitons, local fields, phonons or spin–orbit coupling", "program": "dft", "known_error": "In our tests on 54 crystals with direct gaps over 1.2 eV, it missed the refractive index measured below the gap by 3% on average, while Abbe numbers were about a quarter too high, and absorption near the edge was often only half the measured."}, "caution": "Some of these results are doubtful; see the notes after them.", "structure": {"origin_choice": 2, "cell": {"a": 5.054, "b": 6.829, "c": 7.207}, "sites": [["Rb", "2a", 0.25, 0.25, 0.0735], ["Na", "4e", 0.25, 0.0294, 0.6123], ["As", "2b", 0.25, 0.75, 0.2953]], "relaxed_in": "r²SCAN+rVV10", "starting_structure": "a calculated one from the Alexandria database"}, "values": {"refractive_index_at_long_wavelengths": 2.65, "electronic_permittivity": 7.01, "refractive_index_at_589_nm": 2.92, "refractive_index_at_589_nm_by_polarisation": {"along a": 2.81, "along b": 2.86, "along c": 3.1}, "birefringence_at_long_wavelengths": 0.156, "birefringence_at_589_nm": 0.288, "abbe_number": null, "onset_of_direct_absorption_at_1_per_μm_eV": 0.82, "onset_above_band_gap_eV": 0.2, "onset_of_direct_absorption_at_10_per_μm_eV": 1.95, "direct_absorption_at_589_nm_per_μm": 12, "efficiency_of_an_ideal_solar_cell_0.5_μm_thick_by_direct_absorption_percent": 17.9}, "ground_state": {"method": "r²SCAN+rVV10", "program": "dft", "energy_above_hull_meV_per_atom": 13, "magnetic_order": "none"}, "notes_on_the_results": {"notes": ["Every transition is moved up by 0.17 eV, which makes the least direct gap 0.64 eV, as in HSE06. The band gap in HSE06 is 0.62 eV, and without phonons nothing is absorbed between the two.", "The transition across r²SCAN+rVV10's least direct gap, at Γ, is allowed: its Kane energy 2|p|²/m is 1.40 eV, as a mean over polarisations (4.2 along a, 0.00 along b and 0.00 along c).", "Some polarisation reaches 1 per μm at 0.67 eV, and at 0.98 eV all of them do, a spread of 0.31 eV. By axis, it is first reached at 0.67 eV along a, 0.98 eV along b and 0.95 eV along c.", "Up to 8 eV, the mean ε₂, smoothed by 0.1 eV, has peaks of 9.4 at 2.8 eV, 8.8 at 3.7 eV and 3.8 at 5.6 eV.", "Light of 589 nm lies above the direct gap, so the index there is the real part of a complex one, which we haven't tested and which can change fast with the wavelength. The mean index rises by 0.2092 from 656 to 486 nm, for an Abbe number of 9.2, which doesn't count, since the crystal absorbs at or near those wavelengths.", "Sunlight (AM1.5G) offers 61.6 mA/cm² above the band gap of 0.62 eV, of which a film 500 nm thick on a mirror, with no reflection at its front, absorbs 56.1. With only the radiative loss of a perfect absorber with that gap, a film's efficiency would be 17.9%.", "The onsets share the error of HSE06's gap. In our tests on 27 semiconductors to which it gave under 1 eV, HSE06 missed the measured gap by 0.2 eV on average.", "The remaining notes are on the crystal's structure and ground state.", "Learned potentials relaxed some other structures of this formula and put them higher, and DFT didn't calculate them, so one may still be lower.", "In r²SCAN+rVV10, a gap as narrow as this crystal's is often half the real one, or less."]}, "run_times": {"this_property": ["HSE06 single point with band energies (8 atoms, 64 k-points, bands at 1 k-point): 11 s on 16 vCPUs (AMD EPYC).", "r²SCAN+rVV10 single point with independent-particle optics (8 atoms, 175 k-points, 86 bands, k·p interpolation between the k-points): 55 s on 4 vCPUs (Intel Xeon).", "r²SCAN+rVV10 single point with independent-particle optics (8 atoms, 175 k-points, 1 k-point for the optics, 12 empty bands): 31 s on 4 vCPUs (Intel Xeon).", "Together these used 8.7 vCPU-minutes."]}}